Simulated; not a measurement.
{"formula": "C9H11ClCuN6", "space_group": "Pmn2_1", "property": "surface energy and band edges", "of": {"face": "(0 1 0)", "termination": "2 H (out of NH2), with half a plane of H at 0.81 Å, 2 C at 0.99 Å, N2H at 1.40 Å, N (out of NH2) at 1.67 Å, CuCN2Cl at 2.01 Å, C3H at 2.73 Å, 2 C at 3.04 Å, 2 H at 3.27 Å, C at 3.47 Å, H at 3.58 Å, 2 H at 3.80 Å, 2 N at 3.89 Å, 2 H at 3.98 Å, H at 4.19 Å, C at 4.30 Å, 2 H at 4.50 Å, 2 C at 4.73 Å, C3H at 5.04 Å, CuCN2Cl at 5.76 Å, NH2 at 6.08 Å, N2H at 6.37 Å, 2 C at 6.79 Å and 4 H at 6.92 Å beneath it as cut"}, "method": {"name": "r²SCAN+rVV10 on a slab", "program": "dft"}, "notes": ["The cut isn't flat, but goes round some atoms.", "The cut breaks 2.1 Cu–N (1.95 Å) bonds per nm², besides 4.2 H–Cl (2.19 Å) contacts, for the two new faces together.", "The slab is bare and stoichiometric. A learned potential (PET-OMat) chose its cut and starting positions, from which r²SCAN+rVV10 relaxed it, with its middle held.", "The remaining notes are on the crystal's structure and ground state.", "r²SCAN binds monovalent Cu in halides too weakly against divalent Cu and the metal, by 0.3 to 0.5 eV for each Cu atom in our tests against measurement. So it makes the real CuCl, CuBr and CuI unstable, and halides with less Cu too stable.", "Without a U, the gap in r²SCAN+rVV10 of a compound with moments on an open d shell can be several times too narrow.", "r²SCAN+rVV10 can choose the wrong magnetic order, or give one to a crystal that really has none."], "caution": "Some of these results are doubtful; see the notes after them.", "structure": {"cell": {"a": 13.534, "b": 6.072, "c": 7.02}, "sites": [["Cu", "2a", 0, 0.1819, -0.0036], ["C", "2a", 0, 0.5679, 0.2264], ["C", "2a", 0, 0.6836, 0.9349], ["C", "2a", 0, 0.7937, 0.2285], ["C", "4b", 0.1943, 0.6948, 0.5435], ["C", "4b", 0.2079, 0.0225, 0.0961], ["C", "4b", 0.2106, 0.3614, 0.0009], ["N", "2a", 0, 0.5003, 0.0406], ["N", "2a", 0, 0.8652, 0.0432], ["N", "4b", 0.1498, 0.1838, 0.0346], ["N", "4b", 0.1977, 0.9095, 0.6039], ["H", "2a", 0, 0.4502, 0.3419], ["H", "2a", 0, 0.6846, 0.7813], ["H", "2a", 0, 0.9088, 0.3461], ["H", "4b", 0.1269, 0.6012, 0.5368], ["H", "4b", 0.1377, 1.0061, 0.6364], ["H", "4b", 0.1842, 0.8601, 0.138], ["H", "4b", 0.182, 0.5148, 0.9475], ["Cl", "2a", 0, 0.1967, 0.6348]], "relaxed_in": "r²SCAN+rVV10", "starting_structure": "a measured one from the Crystallography Open Database", "slab": {"atoms": 224, "thickness_A": 24.3, "surface_cell": {"a": 7.02, "b": 13.53, "gamma": 90.0}}}, "values": {"surface_energy_J_per_m2": null, "ionisation_energy_eV": null, "electron_affinity_eV": null}, "ground_state": {"method": "r²SCAN+rVV10", "program": "dft", "energy_above_hull_meV_per_atom": 191, "magnetic_order": "antiferromagnetic"}, "notes_on_the_results": {"notes": ["More than 3.5 Å below the face, neighbouring atoms move 0.5 Å against each other as the slab relaxes, so it may no longer be a piece of this crystal. So its figures are unreliable, and none is given as a value.", "The remaining notes are on the crystal's structure and ground state.", "Its volume ends 5% smaller than in the measured structure from which it began. The calculation leaves out thermal and zero-point expansion."], "on_the_method": {"known_error": "None applies, since it gives no value."}}, "run_times": {"this_property": ["The learned potential PET-OMat, first guess at the structure, which DFT may not use (112 atoms): 32 s on 4 vCPUs (AMD EPYC).", "The learned potential PET-OMat, screening and relaxations of candidate slabs, 4 runs: from 10 s (at most 96 atoms) to 9.3 min (at most 200 atoms, 1 face) on 16 vCPUs, summing to 17 min.", "r²SCAN+rVV10 single point, 15 runs (spin-polarised): from 21 s (112 atoms, 2 k-points, cell with vacuum) to 9.2 min (224 atoms, 32 k-points, cell with vacuum) on 16 vCPUs, summing to 35 min.", "r²SCAN+rVV10 relaxation in a fixed cell, 10 runs (spin-polarised, cell with vacuum): from 96 s (112 atoms, 6 k-points, 9 steps) to 15 min (224 atoms, 18 k-points, 14 steps) on 16 vCPUs (AMD EPYC), summing to 51 min.", "r²SCAN+rVV10 single point with band energies, 5 runs (spin-polarised): from 28 s (112 atoms, 12 k-points, bands at 1 k-point) to 11 min (224 atoms, 32 k-points, bands at 14 k-points, cell with vacuum) on 16 vCPUs (AMD EPYC), summing to 29 min.", "HSE06 single point with band energies (112 atoms, 4 k-points, bands at 3 k-points, spin-polarised): 81 s on 32 vCPUs (AMD EPYC).", "HSE06 single point, 3 runs (112 atoms, spin-polarised, cell with vacuum): from 1.7 min (2 k-points) to 8.7 min (6 k-points) on 16 vCPUs (AMD EPYC), summing to 12 min.", "Together these used 39 vCPU-hours.", "These runs were for 4 cuts of its faces together."]}}